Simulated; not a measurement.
{"formula": "LaGaO3", "space_group": "Pnma", "property": "how the gap and the moments change with volume and pressure", "method": {"name": "a calculation under pressure, starting from the crystal as relaxed in vdW-DF-cx", "program": "VASP 6.6.1", "run_in": "vdW-DF-cx", "as_run": ["VASP calculated the response to pressure, in vdW-DF-cx."], "in_general": "The crystal is held at 2% less and more volume, or 1% if its gap is narrow, with its shape and atoms relaxed, in the ground state's own method and magnetic order. The gap is that method's own, and not a hybrid's. No slope counts where the two sides differ widely, as when another band edge or spin state takes over. Our DFT code or VASP gives each cell's forces, stress, moments and levels. Our DFT code relaxes the atoms, and our own scripts do so for VASP, whose stress they correct for its cutoff. They also choose the cells and take differences."}, "structure": {"cell": {"a": 5.505, "b": 7.786, "c": 5.518}, "sites": [["La", "4c", 0.0265, 0.25, 0.4938], ["Ga", "4a", 0, 0, 0], ["O", "4c", -0.0109, 0.25, 0.9271], ["O", "8d", 0.2204, 0.5392, 0.7211]], "relaxed_in": "vdW-DF-cx", "starting_structure": "a measured one from the Crystallography Open Database"}, "values": {"gap's_slope_with_the_logarithm_of_the_volume_in_eV": -10.18, "gap's_slope_with_pressure_in_meV_per_GPa": 60.0, "least_direct_gap's_slope_with_the_logarithm_of_the_volume_in_eV": -10.08, "growth_of_the_moments_for_1%_more_volume_in_%": null, "bulk_modulus_under_hydrostatic_pressure_in_GPa": 170}, "notes_on_the_results": {"notes": ["VASP calculated the response to pressure, in vdW-DF-cx.", "Under pressure: with 2% less and more volume (steps of 0.02 in ln V), and the shape and atoms relaxed, the pressure changes by +3.55 and −3.25 GPa, which is a bulk modulus of 170 GPa. Each 1% of volume changes a by 0.41%, b by 0.36% and c by 0.22%.", "The vdW-DF-cx gap changes by +206 meV when squeezed and by −201 meV when stretched, so dE/d ln V is −10.18 eV and dE/dP is 60.0 meV per GPa.", "The least direct gap changes by +197 meV when squeezed and by −206 meV when stretched, so its dE/d ln V is −10.08 eV and its dE/dP is 59.4 meV per GPa."]}, "run_times": {"this_calculation": ["The learned potential PET-OMat, finite-difference Hessian to precondition DFT's relaxation, 6 runs (20 atoms): 10 to 11 s each on 4 vCPUs (AMD EPYC), summing to 61 s.", "VASP, vdW-DF-cx relaxation in a fixed cell, 6 runs (20 atoms, 150 k-points): from 4.1 min (2 steps) to 8.4 min (3 steps) on 32 vCPUs, summing to 35 min.", "VASP, vdW-DF-cx single point with band energies, 3 runs (20 atoms, 36 k-points): from 3.2 min to 7.3 min (both of those: bands at 41 k-points) on 32 vCPUs, summing to 14 min.", "Together these used 26 vCPU-hours."]}}